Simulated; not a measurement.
{"formula": "La2SbS5Br", "space_group": "Pnma", "property": "band gap under pressure", "method": {"name": "r²SCAN, from cells of slightly less and more volume with the shape and atoms relaxed, at 0 K", "program": "dft", "known_error": "In our tests of r²SCAN on nine mostly stiff crystals without moments, the gap's dE/d ln V was on average 1.0 eV from the measured one and its dE/dP 7 meV per GPa, though a soft crystal's error per GPa can be many times that."}, "notes": ["The slopes leave out spin–orbit coupling, which can change them.", "The remaining notes are on the crystal's structure and ground state.", "The gap in r²SCAN is typically 20 to 30% too narrow, by our tests."], "caution": "Some of these results are doubtful; see the notes after them.", "structure": {"cell": {"a": 9.002, "b": 5.473, "c": 18.072}, "sites": [["La", "4c", 0.1588, 0.25, 0.2003], ["La", "4c", 0.226, 0.25, 0.469], ["Sb", "4c", 0.0144, 0.25, 0.6674], ["S", "4c", 0.28, 0.25, 0.6413], ["S", "4c", 0.4269, 0.25, 0.9578], ["S", "4c", 0.4841, 0.25, 0.1556], ["S", "8d", 0.1513, 0.56, 0.827], ["Br", "4c", 0.0988, 0.25, 0.0285]], "relaxed_in": "r²SCAN", "starting_structure": "a calculated one from the Materials Project"}, "values": {"gap_slope_with_pressure_meV_per_GPa": 29.5, "gap_slope_with_log_volume_eV": -1.52, "least_direct_gap_slope_with_log_volume_eV": -1.51, "hydrostatic_bulk_modulus_GPa": 51.5}, "ground_state": {"method": "r²SCAN", "program": "dft", "energy_above_hull_meV_per_atom": 0, "band_gap_eV": 1.73, "band_gap_with_spin_orbit_eV": 1.71, "magnetic_order": "none"}, "notes_on_the_results": {"notes": ["With 2% less and more volume (steps of 0.02 in ln V), and the shape and atoms relaxed, the pressure changes by +1.08 and −0.98 GPa, which is a bulk modulus of 51.5 GPa. Each 1% of volume changes a by 0.30%, b by 0.33% and c by 0.37%.", "The r²SCAN gap changes by +30 meV when squeezed and by −31 meV when stretched, so dE/d ln V is −1.52 eV and dE/dP is 29.5 meV per GPa.", "The gap stays direct, so the least direct gap has nearly the same slope.", "A small strain leads to a lower energy, so the structure may be unstable, and these results are for it with its symmetry kept."]}, "run_times": {"this_property": ["r²SCAN relaxation in a fixed cell, 6 runs (36 atoms, 40 k-points): from 22 s (1 step) to 59 s (6 steps) on 16 vCPUs (AMD EPYC), summing to 4.5 min.", "r²SCAN single point with band energies, 3 runs (36 atoms, 12 k-points, bands at 31 k-points): 27 to 28 s each on 16 vCPUs (AMD EPYC), summing to 82 s.", "Together these used 95 vCPU-minutes."]}}